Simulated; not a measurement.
{"step": "CH3CH* → CH2CH* + H*", "face": "Rh(211)", "about": "Part of a network of reactions for the thermal atomic layer deposition of Rh on itself. The slab was cut from the crystal at rev-vdW-DF2's lattice (a = 3.811 Å), and is 8.4 Å thick, with its lowest 50% of atoms held. It has (111) terraces three atoms wide, between (100) steps. In rev-vdW-DF2's tests of this slab with Cl, CO and an adatom, a finer k-mesh than the energies' moved an energy of adsorption by up to 0.02 eV (1.3%), a wider cell (where the site was the same) by 0.006 eV (0.4%), and more held layers by 0.03 eV (1.7%), where the percentages are of those energies' mean size. The clean slab has no moment in rev-vdW-DF2, but r²SCAN+rVV10 has a magnetic state that is 2 meV an atom lower, which isn't used.", "method": "Plane-wave PAW DFT in our DFT code. rev-vdW-DF2 made the structures and vibrations, from starts that learned potentials proposed, and r²SCAN+rVV10, optB88-vdW and RPBE are single points on those structures. optB88-vdW is close kin to rev-vdW-DF2, so their agreement shows little, and RPBE has no dispersion, so it binds large fragments too weakly. A star marks what is adsorbed. Each fragment is alone in its cell on a clean face, where a film that grows is crowded and rough. Energies are electronic, with no zero-point energy unless they say so. The slab is Rh72, with its lowest 36 atoms held, in a cell of 1.07 nm² by 25 Å, with a dipole correction. Its k-mesh is 2×2 shifted for structures and 3×3 for energies, which are extrapolated from a Gaussian smearing of 0.2 eV. Each energy had a search for lower electronic states. rev-vdW-DF2's also tested for a magnet, and the other methods have spin only where it found one. Wavenumbers are with the slab held still, so by the reduced mass the stretch of a bond to one of its atoms is too low, by up to about half where that atom is much the lighter. Reactants and products are each at their lowest found, and apart, from runs that aren't among those timed here. Atoms count as bonded within 1.22 times the sum of their covalent radii plus 0.1 Å, and hollows of different stacking aren't told apart.", "search": "The learned potential PET-MAD began 18 scans and 40 guesses with the bonds half made, and refined the lowest, which it also tried at 24 other places. Another learned potential climbed from 32 copies of the lowest tops. DFT tried 3 of the lowest paths, and a lower one may exist. Moves between sites and conformers are taken to be faster than the step. One calculator jumped between all these structures, which is the likely cause of any warning on its trajectory's energy.", "known_errors": ["Against 15 barriers of small molecules on Ru, Rh, Ir and NiAl, derived from measurements (three are those of functionals that match molecular beams, one of them RPBE), the mean absolute error was 0.41 eV (46% of the mean size) in rev-vdW-DF2, 0.50 (55%) in r²SCAN+rVV10, 0.35 (39%) in optB88-vdW and 0.16 (18%) in RPBE. On average rev-vdW-DF2 put the 7 from the gas 0.56 eV (77%) too low, the 5 splittings on the surface 0.29 eV (31%) too low and the 3 recombinations 0.28 eV (22%) too high. In rev-vdW-DF2, 29 differences between them of over 0.2 eV (0.87 on average) were 58% off, and 86% had the right sign. So rev-vdW-DF2 missed our pass mark (0.2 eV and 25%, with differences under 50% off and 85% right in sign). RPBE met it. Trends between faces are barely tested. No measured case had a halogen, a precursor or a large ligand, or was on Mo or a silicide.", "A random 162 steps were searched again on PET-MAD alone, about three times as hard and from another seed. In rev-vdW-DF2 its top was over 0.1 eV lower (about 14% of a typical barrier) in 24, and that much higher in 11. Only 10 of the lower ones were converged saddles that lead to the products, and those were at most 0.5 eV lower.", "As a test of the program alone, VASP made r²SCAN+rVV10 single points on the same structures for 1099 steps of smaller fragments without spin. Its barriers differed from our DFT code's by a mean 0.004 eV (0.6% of their mean size), and by at most 0.03."], "outcome": "The top is a saddle that was converged on DFT's forces, with a negative curvature along its mode. DFT relaxations from its two sides gave the structures before and after it. Those could stop at 0.05 eV/Å, so either may be a shelf and no true minimum.", "top_above_the_reactants_eV": {"rev-vdW-DF2": 0.34, "r²SCAN+rVV10": 0.29, "optB88-vdW": 0.43, "RPBE": 0.46, "range": "0.17 eV, 45% of their mean size (0.14 eV without RPBE)"}, "reaction_energy_eV": {"rev-vdW-DF2": -0.23, "r²SCAN+rVV10": -0.31, "optB88-vdW": -0.17, "RPBE": -0.09, "range": "0.22 eV, 110% of their mean size (0.14 eV without RPBE)", "signs": "agree"}, "rates": {"about": "By transition-state theory, at kT/h over the highest in free energy of the top and the two sides, with no tunnelling, diffusion or count of equivalent paths. Where two fragments meet, a constant is per site, and is to be multiplied by both coverages. The adsorbate's atoms vibrate harmonically on a rigid slab, with imaginary modes and those under 50 cm⁻¹ raised to that, which understates the entropy of what is loosely bound.", "°C": [200, 300, 400], "forward": {"rev-vdW-DF2_zero_point_change_to_the_top_eV": -0.11, "rev-vdW-DF2_prefactor_over_the_top_at_300_°C_per_s": "2.3e+12", "log10_rate_constant_per_s": {"rev-vdW-DF2": [9.9, 10.3, 10.7], "r²SCAN+rVV10": [10.3, 10.7, 11.0], "optB88-vdW": [8.9, 9.5, 10.0], "RPBE": [8.6, 9.3, 9.8], "range": [1.7, 1.4, 1.2], "range_without_RPBE": [1.4, 1.2, 1.0]}}, "backward": {"rev-vdW-DF2_zero_point_change_to_the_top_eV": 0.0, "rev-vdW-DF2_prefactor_over_the_top_at_300_°C_per_s": "6.6e+12", "log10_rate_constant_per_s": {"rev-vdW-DF2": [6.7, 7.8, 8.6], "r²SCAN+rVV10": [6.3, 7.5, 8.3], "optB88-vdW": [6.4, 7.5, 8.3], "RPBE": [6.9, 8.0, 8.7], "range": [0.6, 0.5, 0.4], "range_without_RPBE": [0.4, 0.3, 0.3]}}}, "in_rev-vdW-DF2": {"apart": {"CH3CH*": "C to 2 Rh", "CH2CH*": "C to 2 Rh; C to 1 Rh", "H*": "H to 2 Rh"}, "along_the_path": {"before": {"eV_against_the_top_on_the_structures_mesh": -0.34, "parting_C3–H4_Å": 1.1, "bonded": "C to 2 Rh"}, "top": {"eV_against_the_top_on_the_structures_mesh": 0.0, "parting_C3–H4_Å": 1.55, "bonded": "C to 2 Rh; C to 1 Rh; H to 1 Rh"}, "after": {"eV_against_the_top_on_the_structures_mesh": -0.44, "parting_C3–H4_Å": 2.44, "bonded": "C to 2 Rh; C to 1 Rh; H to 2 Rh"}}, "at_the_top": {"bonds_to_the_slab_Å": {"C1–Rh(s)": [1.99, 2.1], "C3–Rh(s)": [2.23], "H4–Rh(s)": [1.65]}, "own_bonds_Å": {"C1–H2": 1.1, "C1–C3": 1.44, "C3–H5": 1.1, "C3–H6": 1.09}, "bader_charge_e": -0.15, "bader_charges_e": {"C1": -0.23, "H2": 0.06, "C3": -0.07, "H4": -0.01, "H5": 0.05, "H6": 0.06}, "work_function_eV": {"clean": 5.15, "with_it": 4.71}, "d_band_centre_of_the_bonded_atoms_when_clean_eV": -1.59, "largest_move_of_a_slab_atom_Å": 0.14, "wavenumbers_cm-1": "832i 79 189 301 362 440 520 757 890 968 1062 1143 1188 1419 1789 2977 2985 3065", "structure_Å": "C1 0.00 0.00 1.48; H2 0.63 0.87 1.70; C3 0.18 -1.20 2.26; H4 1.02 -2.26 1.51; H5 0.91 -1.16 3.07; H6 -0.68 -1.84 2.46; Rh(s) 0.78 -1.40 0.12; Rh(s) -1.37 0.29 0.07"}}, "run_times": ["a search for a fragment's poses with the learned potential PET-MAD (78 atoms): 137 s on 16 vCPUs (AMD EPYC).", "a search for a step's saddles with the learned potential PET-MAD (78 atoms): 938 s on 16 vCPUs (Intel Xeon).", "rev-vdW-DF2 search for a saddle and its ends in our DFT code, with the learned potential PET-MAD choosing the steps (78 atoms): 1,287 s on 16 vCPUs (Intel Xeon).", "rev-vdW-DF2 relaxation of a slab in our DFT code (72 atoms): 34 s on 16 vCPUs (AMD EPYC).", "rev-vdW-DF2 single point on a slab in our DFT code, with a search for lower electronic states, 3 runs (72 to 78 atoms): 25 to 917 s each on 16 vCPUs (AMD EPYC, Intel Xeon).", "r²SCAN+rVV10 single point on a slab in our DFT code, with a search for lower electronic states, 2 runs (72 to 78 atoms): 122 to 225 s each on 16 vCPUs (AMD EPYC).", "optB88-vdW single point on a slab in our DFT code, with a search for lower electronic states, 2 runs (72 to 78 atoms): 38 to 72 s each on 16 vCPUs (AMD EPYC).", "RPBE single point on a slab in our DFT code, with a search for lower electronic states, 2 runs (72 to 78 atoms): 29 to 84 s each on 16 vCPUs (AMD EPYC, Intel Xeon).", "searches for saddles and their ends with a learned potential, and not DFT (78 atoms): 25 s on one shared H100.", "rev-vdW-DF2 force constants of an adsorbate by finite differences in our DFT code (78 atoms): 690 s on 16 vCPUs (AMD EPYC)."]}